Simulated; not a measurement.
{"formula": "Ce2YTiN5", "space_group": "Cmc2_1", "property": "band gap", "method": {"name": "HSE06, without phonons or spin–orbit coupling, but for the values that name the coupling", "program": "dft", "known_error": "In our three tests on gaps that end in an empty f level, HSE06 without spin–orbit coupling lay 0 to 1.1 eV above the measured optical gap."}, "notes": ["Coordinates of k are in the reciprocal axes of the conventional cell."], "structure": {"cell": {"a": 3.487, "b": 13.497, "c": 11.098}, "sites": [["Ce", "4a", 0, 0.127, 0], ["Ce", "4a", 0, 0.1322, 0.4638], ["Y", "4a", 0, 0.2297, 0.7219], ["Ti", "4a", 0, 0.4964, 0.2244], ["N", "4a", 0, 0.0564, 0.6706], ["N", "4a", 0, 0.2816, 0.0667], ["N", "4a", 0, 0.2862, 0.3667], ["N", "4a", 0, 0.3842, 0.6364], ["N", "4a", 0, 0.4683, 0.8929]], "relaxed_in": "r²SCAN", "starting_structure": "a calculated one from the Alexandria database"}, "values": {"band_gap_eV": 2.26, "gap_type": "indirect", "valence_top_at": "zone-boundary point k = (0.5, 0.5, 0)", "conduction_bottom_at": "Γ", "least_direct_gap_eV": 2.3, "least_direct_gap_at": "zone-boundary point k = (0, 1, 0)", "band_gap_with_spin_orbit_eV": 2.21}, "ground_state": {"method": "r²SCAN", "program": "dft", "energy_above_hull_meV_per_atom": 81, "band_gap_eV": 1.3, "magnetic_order": "none"}, "notes_on_the_results": {"notes": ["The gap with spin–orbit coupling is HSE06's, less the 0.05 eV that the coupling takes from the gap in r²SCAN on this structure."]}, "run_times": {"this_property": ["HSE06 single point with band energies (18 atoms, 80 k-points, bands at 2 k-points): 6.5 min on 16 vCPUs (Intel Xeon).", "r²SCAN+SOC single point with band energies (18 atoms, 40 k-points, with a search for the band edges over many further k-points): 1.7 min on 16 vCPUs (Intel Xeon).", "Together these used 2.2 vCPU-hours.", "Of these, the runs added for a study of the band edges with spin–orbit coupling (methods run: r²SCAN+SOC) used 27 vCPU-minutes.", "A calculation may also rest on runs that weren't added for it."]}}